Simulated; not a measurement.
{"formula": "Ni3VTe4", "space_group": "P-43m", "property": "band gap", "method": {"name": "HSE06, without phonons or spin–orbit coupling", "program": "The DFT code, with its own PAW data", "known_error": "In our tests on 44 magnetic insulators of 3d metals, HSE06 missed the measured gap, mostly an edge of absorption, by 0.7 eV on average, and was usually too wide."}, "notes": ["Spin–orbit coupling, which is left out, may narrow or close this gap.", "In our tests on 257 tellurides, it took 0.2 eV off the gap in the median, and up to 0.6.", "HSE06 can open a false gap in a magnetic chalcogenide, pnictide or intermetallic compound of V, Cr, Fe, Co or Ni that is really a metal, or make a real gap far too wide: in one of our tests three times the measured one.", "HSE06 with spin–orbit coupling isn't set up here for magnets.", "The remaining notes are on the crystal's structure and ground state.", "r²SCAN can give a metal moments that are too large, or that the real one lacks, and can choose the wrong order."], "structure": {"cell": {"a": 5.711}, "sites": [["Ni", "3c", 0, 0.5, 0.5], ["V", "1b", 0.5, 0.5, 0.5], ["Te", "4e", 0.2415, 0.2415, 0.2415]], "relaxed_in": "r²SCAN", "starting_structure": "a calculated one, made by putting other elements into a structure from the Materials Project or the Crystallography Open Database and relaxing it with the learned potential PET-OMat"}, "values": {"band_gap_eV": 0.53, "gap_type": null, "least_direct_gap_eV": null, "band_gap_with_spin_orbit_eV": null}, "ground_state": {"method": "r²SCAN", "program": "dft", "energy_above_hull_meV_per_atom": 57, "band_gap_eV": 0.0, "band_gap_with_spin_orbit_eV": 0.0, "magnetic_order": "ferromagnetic"}, "notes_on_the_results": {"notes": ["By itself the majority spin has a gap of 0.53 eV, and the minority spin one of 1.41.", "The band edges were sought over the whole zone, but the least direct gap wasn't.", "HSE06's state is the lowest that the DFT code found in a search among other orbitals, spin states and valences, in the ground state's cell and magnetic order.", "It lies 110 meV per atom below the state that HSE06 reaches without a search, which over the whole zone has no gap, or one under 0.05 eV.", "Its electrons have less symmetry than the structure, which wasn't relaxed in that state.", "A distortion would probably widen the gap.", "The search can miss a lower state, and doesn't try orders of the charges or orbitals that need a larger cell.", "The gap is from a k-mesh of 125 points, and changes by under 1% on one of 343.", "The structure was relaxed as a metal's, since r²SCAN leaves it no gap."]}, "run_times": {"this_property": ["HSE06 single point (8 atoms, 5×5×5 k-mesh, spin-polarised): 51 s on 16 vCPUs (Intel Xeon).", "HSE06 search for a lower state of the electrons (8 atoms, 5×5×5 k-mesh, spin-polarised): 12 min on 16 vCPUs (Intel Xeon).", "HSE06 single point with a search for the band edges (8 atoms, 5×5×5 k-mesh, spin-polarised): 2.2 min on 16 vCPUs (Intel Xeon).", "HSE06 single point with a search for the band edges, on a denser k-mesh (8 atoms, 7×7×7 k-mesh, spin-polarised): 3.9 min on 16 vCPUs (Intel Xeon).", "HSE06 single point, repeated for the band edges of the state without a search (8 atoms, 5×5×5 k-mesh, spin-polarised): 70 s on 16 vCPUs (Intel Xeon).", "HSE06 single point for the band edges of the state without a search (8 atoms, 5×5×5 k-mesh, spin-polarised): 2.4 min on 16 vCPUs (Intel Xeon).", "Together these used 5.9 vCPU-hours."]}}